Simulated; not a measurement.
{"formula": "Gd2W2O9", "space_group": "P2_1/c", "property": "Mössbauer parameters", "of": {"nucleus": "155Gd"}, "method": {"name": "r²SCAN", "program": "dft", "known_error": "In our tests its isomer shifts missed 17 measured ones by 0.02 mm/s on average, of a range of 0.7."}, "notes": ["The parameters are for atoms at rest. Velocities are for the γ ray of 86.5 keV. The coupling is eQVzz, for the ground level's tabulated quadrupole moment Q of +1270 mb (Stone, IAEA, INDC(NDS)-0833, 2021). A site's number counts its element's sites in the structure's order.", "The isomer shift is against a source in SmPd₃, from the density at the nucleus by a straight line that is fitted to the measured shifts of 17 sites. Thirteen of those sites are in closely related silicides, and none is in an oxide. In our tests on three metals, Vzz was 0.4 to 1.6 times the measured one.", "Spin–orbit coupling is left out, which can move the gradients at and beside Gd and W. In our tests it moved some heavy elements' by next to nothing, and Bi's in Bi₂Se₃ by over half.", "The gradients are those of the magnetic state, whose order, uneven filling of the orbitals or slight distortion can give a site a gradient or an asymmetry that the structure's symmetry forbids.", "The remaining notes are on the crystal's structure and ground state.", "In a wide-gap oxide of Ti, V, Nb, Ta, Mo or W, the gap in r²SCAN is typically 0 to 15% below the measured edge of absorption, by our tests.", "r²SCAN can choose the wrong magnetic order, or give one to a crystal that really has none."], "caution": "The crystal's structure or ground state is in some doubt; see the notes after the results.", "values": {"sites": {"Gd1": {"isomer_shift_mm_per_s": 0.61, "quadrupole_coupling_mm_per_s": 5.8, "Vzz_1e21_V_per_m2": 13.2, "asymmetry": 0.78, "Vzz_axis": "at 75° to its shortest bond (to O)"}, "Gd2": {"isomer_shift_mm_per_s": 0.62, "quadrupole_coupling_mm_per_s": 6.38, "Vzz_1e21_V_per_m2": 14.5, "asymmetry": 0.18, "Vzz_axis": "at 80° to its shortest bond (to O)"}}, "mean_isomer_shift_mm_per_s": 0.61}, "structure": {"cell": {"a": 7.579, "b": 9.726, "c": 9.19, "beta": 107.8}, "sites": [["Gd", "4e", 0.2107, 0.0474, 0.43], ["Gd", "4e", 0.2723, 0.0574, 0.8429], ["W", "4e", 0.0765, 0.7231, 0.4633], ["W", "4e", 0.4336, 0.7551, 0.7657], ["O", "4e", 0.0037, 0.0933, 0.1806], ["O", "4e", 0.0538, 0.1047, 0.6075], ["O", "4e", 0.0919, 0.2062, 0.931], ["O", "4e", 0.2366, 0.6341, 0.1439], ["O", "4e", 0.2455, 0.6848, 0.8643], ["O", "4e", 0.273, 0.6208, 0.5801], ["O", "4e", 0.3955, 0.2136, 0.3362], ["O", "4e", 0.4433, 0.0927, 0.6553], ["O", "4e", 0.489, 0.1153, 0.0909]], "relaxed_in": "r²SCAN", "starting_structure": "a calculated one from the Materials Project"}, "ground_state": {"method": "r²SCAN", "program": "dft", "energy_above_hull_meV_per_atom": 0, "magnetic_order": "antiferromagnetic", "kind_of_order_is_decided_in_this_method": false}, "notes_on_the_results": {"notes": ["No hyperfine field is given, since in our tests at Eu and Gd its contact part was 3 to 8 times the whole measured field.", "The remaining notes are on the crystal's structure and ground state.", "Learned potentials relaxed some other structures of this formula and put them higher, and DFT didn't calculate them, so one may still be lower.", "The magnetic order is undecided, since the lowest states are too close to rank with confidence."]}, "run_times": {"this_property": ["r²SCAN single point with electric field gradients (52 atoms, 72 k-points, spin-polarised): 3.4 min on 16 vCPUs (AMD EPYC)."]}}